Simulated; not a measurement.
{"formula": "LaMgCdGe2", "space_group": "I-4m2", "property": "Bader charges", "method": {"name": "r²SCAN, with Bader's analysis of the density", "program": "our DFT code", "known_error": "In our tests on over 100 crystals, our DFT code's and VASP's mean charges of an element differed by 0.01 e in the median, and by about 0.3 e at most, in perchlorates, where our DFT code's match a calculation with all the electrons."}, "notes": ["A Bader charge is not an oxidation state: in a salt it's usually smaller, and in an alloy it also counts how the atoms share the space.", "Our own script averages the atoms' charges, and gives any maximum of the density on a bond between two like atoms of a non-metal or metalloid to those atoms.", "Electrons between the atoms, as in an electride, count as an atom's unless the density has a maximum there."], "values": {"mean_charges_e": {"La": 1.47, "Mg": 1.53, "Cd": -0.33, "Ge": -1.34}, "mean_basin_volumes_Å3": {"La": 24.4, "Mg": 6.8, "Cd": 24.6, "Ge": 28.7}}, "structure": {"cell": {"a": 4.337, "c": 12.036}, "sites": [["La", "2a", 0, 0, 0], ["Mg", "2c", 0, 0.5, 0.25], ["Cd", "2d", 0, 0.5, 0.75], ["Ge", "4e", 0, 0, 0.3936]], "relaxed_in": "r²SCAN", "starting_structure": "a calculated one from the Alexandria database"}, "ground_state": {"method": "r²SCAN", "program": "our DFT code", "energy_above_hull_meV_per_atom": 28, "magnetic_order": "none"}, "run_times": {"this_property": ["Our DFT code, r²SCAN single point with Bader charges (5 atoms, 800 k-points): 21 s on 4 vCPUs (Intel Xeon)."]}}